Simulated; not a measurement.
{"formula": "YSc4Ru5", "space_group": "P4/mmm", "property": "Bader charges", "method": {"name": "r²SCAN, with Bader's analysis of the density", "program": "our DFT code", "known_error": "In our tests on over 100 crystals, our DFT code's and VASP's mean charges of an element differed by 0.01 e in the median, and by about 0.3 e at most, in perchlorates, where our DFT code's match a calculation with all the electrons."}, "notes": ["A Bader charge is not an oxidation state: in a salt it's usually smaller, and in an alloy it also counts how the atoms share the space.", "Our own script averages the atoms' charges, and gives any maximum of the density on a bond between two like atoms of a non-metal or metalloid to those atoms.", "Electrons between the atoms, as in an electride, count as an atom's unless the density has a maximum there."], "structure": {"cell": {"a": 3.23, "c": 16.203}, "sites": [["Y", "1a", 0, 0, 0], ["Sc", "2g", 0, 0, 0.2064], ["Sc", "2g", 0, 0, 0.4022], ["Ru", "1d", 0.5, 0.5, 0.5], ["Ru", "2h", 0.5, 0.5, 0.11], ["Ru", "2h", 0.5, 0.5, 0.3044]], "relaxed_in": "r²SCAN", "starting_structure": "a calculated one from the Alexandria database"}, "values": {"mean_charges_e": {"Y": 1.45, "Sc": 1.49, "Ru": -1.48}, "mean_basin_volumes_Å3": {"Y": 13.9, "Sc": 10.1, "Ru": 23.0}}, "ground_state": {"method": "r²SCAN", "program": "our DFT code", "energy_above_hull_meV_per_atom": 23, "magnetic_order": "none"}, "run_times": {"this_property": ["Our DFT code, r²SCAN single point with Bader charges (10 atoms, 484 k-points): 26 s on 4 vCPUs (AMD EPYC)."]}}